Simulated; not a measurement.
{"material": "amorphous SiO₂/largely crystalline HfO₂ with an oxide layer of 50% Lu and 50% Mo", "family": "dipole layers between amorphous silica and largely crystalline hafnia", "design": {"dopant": "Lu", "codopant": "Mo", "share": 50}, "added_cations_1e14_per_cm2": {"Lu": 3.63, "Mo": 3.63}, "method": "Learned potentials made this structure. NEP89 quenched the two films, and PET-MAD relaxed them, and then, with every mass set to 25 u, melted the middle of the stack at 5000 K, held it at 3200 K for 4.5 ps, cooled it to 1400 K in 9 ps and then to 100 K, and relaxed it. r²SCAN at 500 eV (PAW, Γ point, dipole correction) then relaxed it for up to 12 steps, towards 0.12 eV/Å. Atoms tagged 0 stayed where the potentials put them, and those tagged 2 moved as one body. The undoped stacks' and crystalline oxides' values were calculated beforehand in the DFT code, with the same PAW files. A threshold shift is the vacuum step of a blank, which is the same stack with a layer of HfO₂, less this stack's.", "check_against_measurements": "This method missed its check: for six elements, differences between mean shifts were 0.32 V off, where 0.25 was allowed and predicting no change gives 0.44. That supports a large change's direction, and not its size. The other quantities are unchecked. No measured shift was compared for Lu. No measured shift was compared for Mo.", "limits": "There is no silicon channel, gate metal or fixed charge, and the layer was put at the interface by hand. The potentials have no explicit long-range electrostatics. PET-MAD's energies favour large dipoles more than r²SCAN's do, so it probably exaggerates differences between layers. The slab's free faces can set its gap. The melt's height is fixed by an assumed volume for each oxide, which the added thickness mostly repeats.", "note": "This is one small glass. Its step scatters from glass to glass by 0.6 to 1.2 V, depending on the layer, so only the mean of many is a prediction. A state's shares are as the DFT code divides it among the atoms, and another division would give other shares.", "zero_of_the_shifts": "The blank only adds HfO₂ to HfO₂, which should shift nothing, yet its vacuum step lies 0.26 ± 0.05 V from that of the stack with no layer, for an unknown cause. So the zero of these shifts is unsure by about that much, and those from the blank were mostly more negative than the measured ones. This layer's mean shift is negative from the blank and positive from the stack with no layer, so the calculation doesn't show which way it moves a threshold.", "threshold_shift_of_all_cells_V": {"mean": -0.122, "standard_error": 0.081, "cells": 127, "mean_from_the_stack_with_no_layer": 0.147}, "r2SCAN": {"vacuum_step_hafnia_less_silica_eV": 0.148, "slab_gap_eV": 1.05, "highest_filled_state_shares": {"O": 0.96, "Si": 0.0, "Hf": 0.04, "Lu": 0.0, "Mo": 0.0}, "lowest_empty_state_shares": {"O": 0.37, "Si": 0.0, "Hf": 0.04, "Lu": 0.0, "Mo": 0.59}, "threshold_shift_V": -1.74, "largest_force_left_eV_per_angstrom": 0.358, "dopants": {"Lu": {"effective_coordination_number": 5.34, "oxygen_bond_angstrom": 2.225, "share_of_its_oxygens_on_Si": 0.18, "share_of_its_oxygens_on_Hf": 0.53}, "Mo": {"effective_coordination_number": 4.16, "oxygen_bond_angstrom": 1.805, "share_of_its_oxygens_on_Si": 0.0, "share_of_its_oxygens_on_Hf": 0.65}}, "Si_O_Si_bridges": 46, "oxygens_on_one_Si": 4, "O_O_bonds": 0}, "structure_from_the_learned_potentials": {"cell_angstrom": [10.5, 10.5, 30.0], "elements": "O O O Si O O Si O O Si Si Si O O Si Si O Si O Si O Si Si Si O O Si O Si O O O Si Si O O Si O O Si O O Si O O O O O O O O O O Si O Si Si O O Si O O O O O O O O Si O O O O O O O Hf Hf Hf Hf Hf Hf O Hf O Hf O O O O Hf O Hf O O O Hf O O Hf O O O O O O Hf Hf O O O O Hf Hf O O O O O O O O O O Hf O O O O O Hf Hf Hf Hf O Hf O Hf O O O O O Hf O O O Lu O O O O O Lu Mo O O Mo Mo O O O O O Mo O Lu O Lu O", "tags": "10010000100000111011110111110010001010000100001011110011000110000111010121122221211111121222112222112211111121212121211121222121221122221212122111111111111111111111111111", "positions_angstrom": [[9.345, 9.398, 11.252], [1.394, 6.51, 7.48], [8.62, 4.161, 5.223], [0.517, 6.426, 11.039], [8.257, 10.079, 8.762], [5.277, 7.773, 5.695], [3.845, 8.242, 6.262], [9.301, 0.424, 6.661], [4.984, 8.462, 10.084], [4.896, 7.31, 8.973], [1.675, 0.043, 8.848], [8.517, 4.153, 8.351], [9.757, 8.275, 7.394], [2.667, 0.768, 7.811], [8.233, 10.244, 10.403], [7.12, 2.392, 11.06], [5.776, 2.198, 11.961], [6.628, 7.547, 6.548], [4.334, 6.094, 9.931], [2.874, 0.223, 11.819], [4.069, 2.188, 9.966], [6.987, 6.952, 12.877], [4.367, 3.67, 6.266], [5.48, 9.089, 11.452], [8.473, 7.618, 13.176], [9.845, 5.391, 11.483], [8.315, 5.079, 11.138], [9.991, 4.497, 13.895], [2.022, 5.938, 6.098], [6.277, 7.185, 8.115], [6.832, 9.807, 11.033], [3.202, 4.806, 6.131], [3.911, 0.792, 6.801], [8.727, 9.536, 7.312], [6.551, 2.633, 9.549], [3.847, 7.892, 7.866], [9.735, 8.57, 12.599], [3.892, 2.138, 5.843], [4.679, 3.568, 7.855], [0.535, 7.675, 8.201], [0.061, 2.708, 6.392], [7.875, 3.656, 11.746], [7.195, 4.681, 5.893], [7.486, 8.92, 6.481], [1.434, 8.998, 8.444], [0.747, 5.16, 5.381], [10.087, 9.269, 13.981], [3.81, 9.864, 6.02], [0.08, 7.076, 9.629], [8.287, 1.282, 10.923], [5.876, 8.11, 12.72], [3.095, 1.78, 12.258], [7.202, 4.192, 7.431], [10.064, 4.243, 6.042], [7.196, 6.197, 11.483], [3.547, 5.725, 11.369], [5.148, 2.332, 8.783], [7.341, 6.294, 5.832], [0.371, 0.977, 8.647], [4.246, 2.632, 11.52], [2.224, 0.073, 10.354], [2.702, 7.331, 5.508], [9.688, 4.899, 7.494], [8.979, 2.593, 8.467], [5.714, 4.137, 5.415], [1.953, 5.721, 10.971], [4.049, 4.206, 11.717], [8.194, 5.058, 9.571], [9.943, 1.676, 7.516], [3.728, 6.55, 12.744], [5.21, 1.019, 7.797], [1.96, 9.969, 12.864], [9.837, 0.938, 24.777], [2.501, 8.76, 15.476], [8.141, 2.504, 14.535], [1.088, 3.331, 22.761], [2.84, 4.748, 23.242], [1.087, 2.086, 24.349], [8.093, 7.33, 24.352], [2.165, 2.106, 18.626], [6.34, 4.75, 23.242], [8.133, 5.347, 20.433], [10.468, 0.118, 16.402], [7.951, 9.253, 20.275], [7.709, 10.315, 16.353], [1.256, 10.153, 14.65], [8.22, 7.27, 20.021], [8.099, 8.58, 22.77], [3.185, 6.869, 17.166], [1.089, 5.859, 22.962], [9.84, 9.995, 23.255], [1.091, 8.58, 22.769], [1.118, 8.951, 20.616], [3.224, 2.869, 17.041], [9.843, 8.627, 24.732], [2.839, 8.629, 24.725], [8.089, 2.084, 24.347], [2.837, 3.381, 24.717], [4.507, 5.064, 15.659], [3.15, 8.906, 17.553], [9.838, 3.38, 24.722], [4.588, 0.61, 22.958], [1.406, 8.86, 18.513], [8.7, 2.128, 17.376], [5.543, 1.903, 19.916], [9.826, 4.609, 21.205], [4.426, 0.037, 20.157], [3.529, 4.91, 17.414], [4.591, 5.863, 22.954], [6.221, 9.92, 21.028], [6.336, 3.38, 24.713], [2.923, 4.798, 21.101], [2.837, 9.997, 23.251], [6.913, 2.298, 18.525], [2.844, 6.186, 24.771], [10.397, 5.881, 16.518], [8.091, 0.607, 22.963], [9.844, 9.716, 21.041], [3.273, 0.49, 18.278], [0.304, 1.559, 13.812], [2.838, 0.94, 24.773], [7.844, 4.003, 18.915], [1.086, 0.608, 22.964], [4.586, 3.336, 22.759], [6.338, 9.998, 23.251], [6.323, 4.7, 21.099], [6.34, 6.186, 24.77], [8.41, 7.618, 16.556], [8.094, 3.331, 22.761], [8.091, 5.86, 22.959], [9.472, 4.241, 17.417], [4.572, 3.652, 20.636], [4.587, 2.086, 24.343], [4.592, 7.333, 24.349], [9.839, 6.185, 24.775], [9.84, 4.746, 23.247], [4.864, 10.369, 16.405], [1.09, 7.332, 24.353], [4.749, 4.542, 18.84], [6.342, 8.628, 24.722], [2.734, 9.997, 21.1], [4.59, 8.585, 22.767], [6.336, 0.94, 24.771], [1.077, 5.1, 20.383], [0.442, 7.564, 12.197], [4.922, 2.15, 14.579], [6.83, 5.899, 14.085], [3.978, 7.056, 14.811], [0.316, 1.262, 18.877], [0.967, 7.032, 20.192], [1.723, 4.202, 18.646], [5.835, 2.52, 16.889], [5.67, 8.024, 15.787], [10.245, 7.348, 18.072], [7.012, 8.764, 16.746], [2.608, 1.01, 15.437], [3.095, 2.179, 20.297], [4.232, 1.477, 16.03], [9.52, 0.526, 17.831], [9.309, 9.301, 18.484], [9.853, 5.459, 18.972], [0.148, 3.086, 16.163], [4.288, 8.859, 19.15], [8.026, 4.686, 16.175], [9.866, 2.853, 14.535], [7.935, 0.634, 19.159], [8.983, 6.192, 14.97], [4.356, 10.084, 11.963], [6.298, 3.874, 15.119], [6.704, 8.792, 18.458]]}, "structure_after_r2SCAN": {"cell_angstrom": [10.5, 10.5, 30.0], "elements": "O O O Si O O Si O O Si Si Si O O Si Si O Si O Si O Si Si Si O O Si O Si O O O Si Si O O Si O O Si O O Si O O O O O O O O O O Si O Si Si O O Si O O O O O O O O Si O O O O O O O Hf Hf Hf Hf Hf Hf O Hf O Hf O O O O Hf O Hf O O O Hf O O Hf O O O O O O Hf Hf O O O O Hf Hf O O O O O O O O O O Hf O O O O O Hf Hf Hf Hf O Hf O Hf O O O O O Hf O O O Lu O O O O O Lu Mo O O Mo Mo O O O O O Mo O Lu O Lu O", "tags": "10010000100000111011110111110010001010000100001011110011000110000111010121122221211111121222112222112211111121212121211121222121221122221212122111111111111111111111111111", "positions_angstrom": [[9.273, 9.436, 11.252], [1.394, 6.51, 7.48], [8.62, 4.161, 5.223], [0.511, 6.487, 11.052], [8.257, 10.079, 8.762], [5.277, 7.773, 5.695], [3.845, 8.242, 6.262], [9.301, 0.424, 6.661], [4.973, 8.463, 10.086], [4.896, 7.31, 8.973], [1.675, 0.043, 8.848], [8.517, 4.153, 8.351], [9.757, 8.275, 7.394], [2.667, 0.768, 7.811], [8.183, 10.298, 10.396], [7.117, 2.427, 11.073], [5.772, 2.237, 11.977], [6.628, 7.547, 6.548], [4.324, 6.088, 9.891], [2.81, 0.302, 11.831], [4.076, 2.218, 9.975], [7.016, 7.031, 12.853], [4.367, 3.67, 6.266], [5.431, 9.151, 11.437], [8.494, 7.686, 13.141], [9.844, 5.455, 11.492], [8.32, 5.117, 11.143], [9.84, 4.688, 13.937], [2.022, 5.938, 6.098], [6.277, 7.185, 8.115], [6.722, 9.961, 10.974], [3.202, 4.806, 6.131], [3.911, 0.792, 6.801], [8.727, 9.536, 7.312], [6.55, 2.643, 9.553], [3.847, 7.892, 7.866], [9.742, 8.656, 12.599], [3.892, 2.138, 5.843], [4.679, 3.568, 7.855], [0.535, 7.675, 8.201], [0.061, 2.708, 6.392], [7.871, 3.698, 11.743], [7.195, 4.681, 5.893], [7.486, 8.92, 6.481], [1.434, 8.998, 8.444], [0.747, 5.16, 5.381], [10.038, 9.365, 13.996], [3.81, 9.864, 6.02], [0.069, 7.098, 9.627], [8.295, 1.328, 10.926], [5.905, 8.2, 12.697], [3.118, 1.842, 12.262], [7.202, 4.192, 7.431], [10.064, 4.243, 6.042], [7.2, 6.245, 11.471], [3.539, 5.781, 11.335], [5.148, 2.332, 8.783], [7.341, 6.294, 5.832], [0.371, 0.977, 8.647], [4.258, 2.698, 11.524], [2.23, 0.096, 10.345], [2.702, 7.331, 5.508], [9.688, 4.899, 7.494], [8.979, 2.593, 8.467], [5.714, 4.137, 5.415], [1.94, 5.769, 10.975], [4.044, 4.272, 11.716], [8.208, 5.064, 9.572], [9.943, 1.676, 7.516], [3.74, 6.717, 12.626], [5.21, 1.019, 7.797], [1.751, 10.25, 12.854], [9.334, 1.568, 24.742], [2.475, 9.178, 15.331], [7.89, 2.803, 14.739], [0.585, 3.961, 22.726], [2.337, 5.378, 23.207], [0.585, 2.716, 24.314], [7.59, 7.96, 24.317], [1.726, 2.586, 18.656], [5.837, 5.38, 23.206], [7.608, 5.877, 20.439], [10.216, 0.412, 16.489], [7.515, 9.697, 20.442], [7.615, 10.747, 16.486], [1.076, 10.492, 14.647], [7.463, 7.769, 20.294], [7.596, 9.21, 22.734], [2.778, 7.406, 17.251], [0.586, 6.489, 22.926], [9.337, 10.625, 23.22], [0.588, 9.21, 22.733], [0.611, 9.718, 20.388], [2.769, 3.492, 17.074], [9.34, 9.257, 24.696], [2.336, 9.259, 24.69], [7.586, 2.714, 24.312], [2.334, 4.011, 24.682], [4.461, 5.728, 15.656], [3.074, 9.464, 17.518], [9.335, 4.01, 24.687], [4.085, 1.24, 22.923], [1.308, 9.494, 18.343], [8.711, 2.525, 17.755], [5.228, 2.53, 19.963], [9.346, 5.27, 21.181], [4.04, 0.688, 20.204], [3.3, 5.497, 17.21], [4.088, 6.493, 22.918], [5.801, 10.557, 21.046], [5.834, 4.01, 24.678], [2.418, 5.364, 21.038], [2.334, 10.627, 23.216], [6.701, 2.68, 18.661], [2.341, 6.816, 24.735], [10.451, 6.133, 16.548], [7.588, 1.237, 22.927], [9.341, 10.334, 21.103], [3.087, 1.163, 18.179], [0.02, 1.792, 13.933], [2.336, 1.57, 24.738], [7.593, 4.423, 18.988], [0.584, 1.238, 22.929], [4.083, 3.967, 22.723], [5.836, 10.628, 23.215], [5.811, 5.283, 21.079], [5.838, 6.817, 24.734], [8.502, 8.068, 16.412], [7.592, 3.961, 22.725], [7.588, 6.49, 22.923], [9.391, 4.685, 17.701], [4.111, 4.261, 20.604], [4.084, 2.716, 24.308], [4.089, 7.963, 24.313], [9.337, 6.815, 24.739], [9.338, 5.376, 23.211], [4.561, 10.87, 16.346], [0.588, 7.962, 24.318], [4.239, 5.176, 18.824], [5.839, 9.259, 24.687], [2.274, 10.588, 21.005], [4.087, 9.215, 22.731], [5.834, 1.57, 24.736], [0.574, 5.795, 20.438], [0.46, 7.666, 12.178], [4.553, 2.786, 14.769], [6.833, 6.052, 14.095], [3.977, 7.605, 14.577], [0.171, 1.261, 19.08], [0.668, 7.73, 20.05], [0.73, 4.42, 18.865], [5.606, 2.979, 17.06], [5.668, 8.517, 15.579], [10.378, 7.854, 17.854], [7.006, 9.103, 16.639], [2.28, 1.449, 15.524], [2.732, 2.7, 20.266], [3.859, 1.986, 16.169], [9.272, 0.779, 17.946], [9.19, 9.556, 18.715], [9.352, 6.296, 18.925], [-0.059, 3.382, 16.276], [4.138, 9.55, 19.12], [7.987, 5.023, 16.288], [9.64, 3.111, 14.704], [7.558, 0.865, 19.076], [8.984, 6.398, 15.04], [4.224, 10.012, 12.031], [6.213, 4.233, 15.294], [6.536, 8.976, 18.276]]}, "run_times": ["melt and quench of 2 cells with the learned potential PET-MAD, 64 runs (170 atoms): 2,502 to 6,261 s each on 4 vCPUs (AMD EPYC, Intel Xeon).", "r²SCAN relaxation, 128 runs (170 atoms): 121 to 1,230 s each on 16 vCPUs (AMD EPYC, Intel Xeon).", "HSE06 single point, 4 runs (170 atoms): 420 to 879 s each on 16 vCPUs (AMD EPYC)."]}